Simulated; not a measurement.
{"material": "Ir(111) on ReB₂(11−20) (rhenium diboride structure)", "family": "metal films on borides", "design": {"metal": "Ir(111)", "substrate": "ReB2(11-20)"}, "interface": "Ir(111) on ReB₂(11−20) (rhenium diboride structure)", "metal_structure": "fcc", "model": "A clean film on a clean face, at 0 K. It is strained to a common cell with at least six of its atoms to a layer, and never to a smaller one or a multiple of that, even where the two lattices match, so it usually meets the face at many different sites. The work of adhesion is the work to part them, or twice the metal's surface energy if that is less. The contact angle follows from it by the Young–Dupré equation.", "method": "r²SCAN+rVV10 with PAW at 450 eV, in the DFT code. The learned potential PET-MAD searched for the face's reconstruction and the film's placing, and DFT relaxed the lowest that it found, with the ceramic's lower half held and the film's outer layers rigid. There is no dipole correction. The metal's surface energy is for the film's own strain, by r²SCAN+rVV10, with its own PAW datasets and a smooth cutoff centred on 570 eV. The crystal was strained in the plane as the film is, and its planes' spacing was relaxed. A slab of eight such planes, with one cell in the plane and so no room to reconstruct, was relaxed along its normal, and counted from that crystal. Left free, its planes had moved sideways by under 0.5 Å. With no strain that method gives 2.95 J/m², against 2.91 at 450 eV in the DFT code. Each material's crystal, the ceramic's surface energy and an insulator's band edges were calculated once beforehand, and aren't among this design's timed runs. The crystals and edges are from the DFT code, and a surface energy whose method isn't given above is from the DFT code.", "check_against_measurements": {"summary": "The work of adhesion was compared with published wetting, mostly read at second hand (Samsonov 1973, Passerone 2006 and 2007, and others). Nearly all is of liquid drops, whose works were divided by 0.78, the median ratio of the liquids' measured tensions to the calculated surface energies. On 18 pairs, changes were 1.21 J/m² off, against 1.36 for predicting none. All 18 were calculated to wet fully, though 13 were measured at over 90°, perhaps on oxidised faces. Each value is then twice the metal's surface energy, whatever the substrate. With one disputed pair, Cu on TiB₂, the method is no better than predicting no change. The height is unchecked. Those pairs are all on TiB₂, ZrB₂ and HfB₂, so the other borides are unchecked, as are films of Sb, Bi and compounds.", "properties": {"work of adhesion": {"bar": "missed, with an error in a change of 1.21 J/m² where at most 0.45 was allowed, and 55% of signs right where 80% were needed", "least_change_taken_as_resolved": "1.3 J/m²"}}}, "caution": "Some of these results are doubtful; see the notes after them.", "work_of_adhesion_J_per_m2": 5.4, "work_to_part_J_per_m2": 5.4, "work_to_part_before_sides_relax_J_per_m2": 6.29, "work_to_part_by_PET_MAD_J_per_m2": 4.44, "given_back_as_sides_relax_J_per_m2": {"film": 0.27, "ceramic": 0.62}, "contact_angle_degrees": 39, "metal_surface_energy_J_per_m2": 3.04, "ceramic_surface_energy_mean_of_both_faces_J_per_m2": 4.25, "first_layer_above_highest_ceramic_atom_angstrom": 1.8, "first_layer_to_nearest_ceramic_atom": {"Ir–Re": {"least_angstrom": 2.44, "mean_angstrom": 2.65, "film_atoms": 11, "film_atoms_near_the_least": 10, "near_means_within_angstrom": 0.35}, "Ir–B": {"least_angstrom": 2.11, "mean_angstrom": 2.39, "film_atoms": 11, "film_atoms_near_the_least": 9, "near_means_within_angstrom": 0.35}}, "in_the_top_angstrom_of_a_cell_of_the_bare_face": "4 B and 2 Re", "area_angstrom2": 74.8, "film_principal_strains": [0.062, 0.0063], "angle_as_laid_between_film_shortest_in_plane_bond_and_face_shortest_repeat_degrees": 13.9, "k_mesh": [4, 3, 1], "crystals": ["ReB₂ is indexed in P63/mmc, with a = 2.897 Å, c = 7.457 Å, as DFT relaxed it. It started from the Crystallography Open Database's entry 2310090, which PET-MAD relaxed first."], "structure_relaxed_by_PET_MAD": {"cell_angstrom": [[0.0, 7.457, 0.0], [-10.036, 0.0, 0.0], [0.0, 0.0, 26.744]], "elements": ["Re", "Re", "B", "B", "B", "B", "Re", "Re", "B", "B", "B", "B", "Re", "Re", "B", "B", "B", "B", "Re", "Re", "B", "B", "B", "B", "Re", "Re", "Re", "Re", "B", "B", "B", "B", "B", "B", "B", "B", "Re", "Re", "Re", "Re", "B", "B", "B", "B", "B", "B", "B", "B", "Re", "Re", "Re", "Re", "B", "B", "B", "B", "B", "B", "B", "B", "Re", "Re", "B", "B", "B", "B", "Re", "Re", "B", "B", "B", "B", "Ir", "Ir", "Ir", "Ir", "Ir", "Ir", "Ir", "Ir", "Ir", "Ir", "Ir", "Ir", "Ir", "Ir", "Ir", "Ir", "Ir", "Ir", "Ir", "Ir", "Ir", "Ir", "Ir", "Ir", "Ir", "Ir", "Ir", "Ir", "Ir", "Ir", "Ir", "Ir", "Ir", "Ir", "Ir", "Ir", "Ir", "Ir", "Ir", "Ir", "Ir", "Ir", "Ir", "Ir"], "positions_angstrom": [[-4.295, 1.864, 5.593], [-9.313, 1.864, 5.593], [-4.233, 4.031, 5.5], [-9.252, 4.031, 5.5], [-4.234, 7.153, 5.502], [-9.252, 7.153, 5.502], [-0.725, 5.593, 5.593], [-5.743, 5.593, 5.593], [-0.785, 3.425, 5.503], [-5.803, 3.425, 5.503], [-0.786, 0.302, 5.501], [-5.804, 0.302, 5.501], [-1.678, 1.864, 6.836], [-6.696, 1.864, 6.836], [-1.697, 4.088, 6.856], [-6.715, 4.088, 6.856], [-1.697, 7.097, 6.856], [-6.715, 7.097, 6.856], [-3.342, 5.592, 6.836], [-8.36, 5.592, 6.836], [-3.322, 3.369, 6.855], [-8.341, 3.369, 6.855], [-3.322, 0.36, 6.855], [-8.341, 0.36, 6.855], [-0.836, 5.593, 8.323], [-5.854, 5.593, 8.323], [-4.182, 1.864, 8.323], [-9.2, 1.864, 8.323], [-0.836, 3.37, 8.323], [-5.854, 3.37, 8.323], [-4.182, 4.087, 8.323], [-9.2, 4.087, 8.323], [-4.182, 7.098, 8.323], [-9.2, 7.098, 8.323], [-0.836, 0.358, 8.323], [-5.854, 0.358, 8.323], [-3.338, 5.592, 9.753], [-8.356, 5.595, 9.766], [-1.681, 1.862, 9.747], [-6.699, 1.859, 9.772], [-3.347, 3.372, 9.757], [-8.364, 3.38, 9.761], [-1.674, 4.085, 9.756], [-6.692, 4.077, 9.759], [-1.672, 7.1, 9.762], [-6.684, 7.102, 9.785], [-3.349, 0.356, 9.763], [-8.372, 0.358, 9.78], [-0.839, 5.589, 11.194], [-5.832, 5.583, 11.178], [-4.176, 1.863, 11.196], [-9.221, 1.873, 11.178], [-0.835, 3.386, 11.206], [-5.842, 3.362, 11.234], [-4.183, 4.073, 11.209], [-9.213, 4.094, 11.237], [-4.167, 7.121, 11.226], [-9.194, 7.108, 11.264], [-0.851, 0.332, 11.219], [-5.862, 0.354, 11.276], [-1.698, 1.866, 12.532], [-6.801, 1.864, 12.584], [-1.675, 4.063, 12.646], [-6.688, 4.075, 12.606], [-1.658, 7.088, 12.734], [-6.267, 6.976, 12.87], [-3.319, 5.577, 12.559], [-8.243, 5.599, 12.556], [-3.345, 3.38, 12.637], [-8.372, 3.387, 12.619], [-3.353, 0.35, 12.735], [-8.766, 0.472, 12.85], [-4.772, 6.825, 14.475], [-3.861, 11.454, 14.656], [-2.968, 8.81, 14.752], [-7.524, 7.463, 14.499], [-6.538, 4.676, 14.629], [-5.569, 9.487, 14.756], [-10.272, 8.109, 14.456], [-9.368, 5.361, 14.756], [-8.486, 10.186, 14.637], [-11.958, 6.026, 14.738], [-11.133, 10.841, 14.644], [-4.484, 8.266, 16.908], [-3.548, 5.605, 16.911], [-2.648, 10.37, 16.898], [-7.187, 8.968, 16.867], [-6.286, 6.294, 16.854], [-5.4, 11.08, 16.888], [-9.927, 9.636, 16.88], [-9.042, 6.968, 16.859], [-8.112, 11.697, 16.859], [-11.788, 7.651, 16.885], [-10.88, 4.919, 16.946], [-4.184, 9.906, 19.031], [-3.271, 7.194, 19.031], [-2.359, 4.483, 19.031], [-6.921, 10.584, 19.031], [-6.008, 7.872, 19.031], [-5.096, 5.16, 19.031], [-9.658, 11.262, 19.031], [-8.745, 8.55, 19.031], [-7.833, 5.838, 19.031], [-11.483, 9.228, 19.031], [-10.57, 6.516, 19.031], [-4.792, 6.742, 21.244], [-3.879, 11.488, 21.244], [-2.967, 8.776, 21.244], [-7.529, 7.42, 21.244], [-6.616, 4.708, 21.244], [-5.704, 9.454, 21.244], [-10.266, 8.098, 21.244], [-9.354, 5.386, 21.244], [-8.441, 10.132, 21.244], [-12.091, 6.064, 21.244], [-11.178, 10.81, 21.244]]}, "structure_relaxed_by_DFT": {"cell_angstrom": [[0.0, 7.457, 0.0], [-10.036, 0.0, 0.0], [0.0, 0.0, 26.744]], "elements": ["Re", "Re", "B", "B", "B", "B", "Re", "Re", "B", "B", "B", "B", "Re", "Re", "B", "B", "B", "B", "Re", "Re", "B", "B", "B", "B", "Re", "Re", "Re", "Re", "B", "B", "B", "B", "B", "B", "B", "B", "Re", "Re", "Re", "Re", "B", "B", "B", "B", "B", "B", "B", "B", "Re", "Re", "Re", "Re", "B", "B", "B", "B", "B", "B", "B", "B", "Re", "Re", "B", "B", "B", "B", "Re", "Re", "B", "B", "B", "B", "Ir", "Ir", "Ir", "Ir", "Ir", "Ir", "Ir", "Ir", "Ir", "Ir", "Ir", "Ir", "Ir", "Ir", "Ir", "Ir", "Ir", "Ir", "Ir", "Ir", "Ir", "Ir", "Ir", "Ir", "Ir", "Ir", "Ir", "Ir", "Ir", "Ir", "Ir", "Ir", "Ir", "Ir", "Ir", "Ir", "Ir", "Ir", "Ir", "Ir", "Ir", "Ir", "Ir", "Ir"], "positions_angstrom": [[-4.295, 1.864, 5.593], [-9.313, 1.864, 5.593], [-4.233, 4.031, 5.5], [-9.252, 4.031, 5.5], [-4.234, 7.153, 5.502], [-9.252, 7.153, 5.502], [-0.725, 5.593, 5.593], [-5.743, 5.593, 5.593], [-0.785, 3.425, 5.503], [-5.803, 3.425, 5.503], [-0.786, 0.302, 5.501], [-5.804, 0.302, 5.501], [-1.678, 1.864, 6.836], [-6.696, 1.864, 6.836], [-1.697, 4.088, 6.856], [-6.715, 4.088, 6.856], [-1.697, 7.097, 6.856], [-6.715, 7.097, 6.856], [-3.342, 5.592, 6.836], [-8.36, 5.592, 6.836], [-3.322, 3.369, 6.855], [-8.341, 3.369, 6.855], [-3.322, 0.36, 6.855], [-8.341, 0.36, 6.855], [-0.836, 5.593, 8.323], [-5.854, 5.593, 8.323], [-4.182, 1.864, 8.323], [-9.2, 1.864, 8.323], [-0.836, 3.37, 8.323], [-5.854, 3.37, 8.323], [-4.182, 4.087, 8.323], [-9.2, 4.087, 8.323], [-4.182, 7.098, 8.323], [-9.2, 7.098, 8.323], [-0.836, 0.358, 8.323], [-5.854, 0.358, 8.323], [-3.334, 5.596, 9.751], [-8.351, 5.596, 9.76], [-1.684, 1.86, 9.747], [-6.699, 1.862, 9.766], [-3.344, 3.373, 9.758], [-8.36, 3.379, 9.76], [-1.675, 4.084, 9.758], [-6.692, 4.079, 9.76], [-1.672, 7.099, 9.764], [-6.685, 7.106, 9.784], [-3.347, 0.357, 9.764], [-8.366, 0.354, 9.778], [-0.815, 5.589, 11.195], [-5.814, 5.588, 11.175], [-4.198, 1.866, 11.198], [-9.237, 1.874, 11.171], [-0.833, 3.374, 11.203], [-5.833, 3.361, 11.219], [-4.181, 4.084, 11.204], [-9.219, 4.094, 11.215], [-4.175, 7.117, 11.217], [-9.183, 7.097, 11.253], [-0.839, 0.337, 11.208], [-5.873, 0.372, 11.264], [-1.683, 1.858, 12.552], [-6.781, 1.888, 12.625], [-1.679, 4.059, 12.646], [-6.697, 4.087, 12.574], [-1.668, 7.074, 12.704], [-6.29, 6.99, 12.848], [-3.331, 5.588, 12.566], [-8.269, 5.593, 12.594], [-3.336, 3.386, 12.636], [-8.374, 3.381, 12.594], [-3.332, 0.362, 12.694], [-8.748, 0.478, 12.834], [-4.775, 6.782, 14.503], [-3.872, 11.461, 14.657], [-2.967, 8.795, 14.749], [-7.54, 7.453, 14.49], [-6.58, 4.654, 14.644], [-5.569, 9.475, 14.761], [-10.299, 8.117, 14.498], [-9.374, 5.342, 14.755], [-8.48, 10.176, 14.638], [-11.993, 6.04, 14.741], [-11.156, 10.816, 14.668], [-4.498, 8.242, 16.886], [-3.556, 5.615, 16.878], [-2.66, 10.359, 16.883], [-7.18, 8.971, 16.864], [-6.29, 6.269, 16.829], [-5.42, 11.072, 16.872], [-9.934, 9.633, 16.849], [-9.047, 6.953, 16.855], [-8.134, 11.702, 16.857], [-11.789, 7.652, 16.869], [-10.907, 4.927, 16.917], [-4.207, 9.908, 19.003], [-3.294, 7.196, 19.003], [-2.382, 4.485, 19.003], [-6.944, 10.586, 19.003], [-6.032, 7.874, 19.003], [-5.119, 5.163, 19.003], [-9.681, 11.264, 19.003], [-8.769, 8.552, 19.003], [-7.856, 5.84, 19.003], [-11.506, 9.23, 19.003], [-10.593, 6.518, 19.003], [-4.815, 6.744, 21.217], [-3.902, 11.49, 21.217], [-2.99, 8.778, 21.217], [-7.552, 7.422, 21.217], [-6.64, 4.711, 21.217], [-5.727, 9.456, 21.217], [-10.289, 8.1, 21.217], [-9.377, 5.388, 21.217], [-8.464, 10.134, 21.217], [-12.114, 6.066, 21.217], [-11.202, 10.812, 21.217]]}, "notes_on_the_results": {"warnings": ["The ceramic's top, from which the height is taken, is at its highest B, and 0.26 Å above the bare face's. Of the atoms in its outer 1 Å, 4 of 8 B have risen by 0.11 to 0.27 Å and 2 of 4 Re have risen by 0.10 to 0.13 Å. The rest have kept their heights within 0.1 Å.", "To fit the cell, the film's area is enlarged by over 5%. The metal's surface energy is that strained film's. The comparison with measurements used unstrained ones, so it doesn't test this one.", "The work to part, the contact angle and any cap on the work of adhesion are the strained film's too. A thick film or a drop would shed the strain, and its values would need a less strained cell."]}, "run_times": ["search of a film's placings with PET-MAD (116 atoms): 107 s on 16 vCPUs (Intel Xeon).", "r²SCAN+rVV10 relaxation of a slab, 5 runs (44 to 116 atoms): 65 to 692 s each on 16 vCPUs (Intel Xeon).", "r²SCAN+rVV10 relaxation of a metal's crystal and slab, 4 runs (8 atoms): 30 to 126 s each on 16 vCPUs (AMD EPYC, Intel Xeon)."]}